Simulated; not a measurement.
{"formula": "Y2SnTe4", "space_group": "C2/m", "property": "infrared spectrum", "method": {"name": "r²SCAN+rVV10, from the harmonic vibrations at Γ and the Born charges, with the response to a field in r²SCAN", "program": "dft", "known_error": "In our tests of r²SCAN on 200 measured infrared and Raman lines of 41 crystals, half of the frequencies were within 1.6% and nine in ten within 7%, soft ones worst, but no intensity was compared with a measurement."}, "notes": ["By symmetry, the optical modes are 6Ag + 3Bg, seen in Raman spectra alone; and 3Au + 6Bu, seen in infrared spectra alone.", "Only a few kinds of bond are examined in naming a mode's motion, so it may also stretch others.", "The lines are at their harmonic, transverse frequencies. Stability away from Γ wasn't calculated. Intensities are areas, averaged over directions and for a mole of the formula as it's written. A relative one has the largest as 100, and is null where symmetry forbids the line. Brackets give the direction of the field that is absorbed. Only the main shares of the kinetic energy are given.", "The values leave out spin–orbit coupling.", "The remaining notes are on the crystal's structure and ground state.", "Without spin–orbit coupling, a narrow gap in r²SCAN+rVV10 of a compound of Sb, Te, Hg or Tl can be too wide as well as too narrow."], "caution": "Some of these results are doubtful; see the notes after them.", "values": {"infrared_active_lines": 9, "strongest_line_cm-1": 137, "its_intensity_km_per_mol": 710, "total_intensity_km_per_mol": 2644, "highest_polar_longitudinal_frequency_cm-1": 196, "lines": [{"frequency_cm-1": 51, "symmetry": "Au (∥ b)", "relative_intensity": 12, "raman_active": false, "kinetic_energy": "Sn 78%"}, {"frequency_cm-1": 59, "symmetry": "Ag", "relative_intensity": null, "raman_active": true, "kinetic_energy": "Te 68%, Y 32%"}, {"frequency_cm-1": 61, "symmetry": "Bg", "relative_intensity": null, "raman_active": true, "kinetic_energy": "Te 66%, Y 34%"}, {"frequency_cm-1": 67, "symmetry": "Bu (⊥ b)", "relative_intensity": 59, "raman_active": false, "kinetic_energy": "Sn 64%, Te 30%"}, {"frequency_cm-1": 79, "symmetry": "Bu (⊥ b)", "relative_intensity": 1, "raman_active": false, "kinetic_energy": "Te 88%"}, {"frequency_cm-1": 79, "symmetry": "Ag", "relative_intensity": null, "raman_active": true, "kinetic_energy": "Te 88%"}, {"frequency_cm-1": 87, "symmetry": "Au (∥ b)", "relative_intensity": 36, "raman_active": false, "kinetic_energy": "Te 89%"}, {"frequency_cm-1": 89, "symmetry": "Bu (⊥ b)", "relative_intensity": 40, "raman_active": false, "kinetic_energy": "Sn 78%"}, {"frequency_cm-1": 99, "symmetry": "Bg", "relative_intensity": null, "raman_active": true, "kinetic_energy": "Te 100%"}, {"frequency_cm-1": 104, "symmetry": "Ag", "relative_intensity": null, "raman_active": true, "kinetic_energy": "Te 91%"}, {"frequency_cm-1": 116, "symmetry": "Ag", "relative_intensity": null, "raman_active": true, "kinetic_energy": "Te 84%, Y 16%"}, {"frequency_cm-1": 119, "symmetry": "Bu (⊥ b)", "relative_intensity": 14, "raman_active": false, "kinetic_energy": "Te 93%"}, {"frequency_cm-1": 133, "symmetry": "Au (∥ b)", "relative_intensity": 85, "raman_active": false, "kinetic_energy": "Y 66%, Te 34%", "motion": "stretches Y–Te"}, {"frequency_cm-1": 135, "symmetry": "Bg", "relative_intensity": null, "raman_active": true, "kinetic_energy": "Y 66%, Te 34%", "motion": "stretches Y–Te"}, {"frequency_cm-1": 137, "symmetry": "Bu (⊥ b)", "relative_intensity": 100, "raman_active": false, "kinetic_energy": "Y 61%, Te 35%", "motion": "stretches Y–Te"}, {"frequency_cm-1": 150, "symmetry": "Ag", "relative_intensity": null, "raman_active": true, "kinetic_energy": "Te 51%, Y 49%", "motion": "stretches Y–Te"}, {"frequency_cm-1": 180, "symmetry": "Bu (⊥ b)", "relative_intensity": 26, "raman_active": false, "kinetic_energy": "Y 73%", "motion": "stretches Y–Te"}, {"frequency_cm-1": 181, "symmetry": "Ag", "relative_intensity": null, "raman_active": true, "kinetic_energy": "Y 83%, Te 17%", "motion": "stretches Y–Te"}]}, "structure": {"cell": {"a": 16.38, "b": 4.383, "c": 7.599, "beta": 115.83}, "sites": [["Y", "4i", 0.2619, 0, 0.2768], ["Sn", "2a", 0, 0, 0], ["Te", "4i", 0.1236, 0, 0.4558], ["Te", "4i", 0.3628, 0, 0.0177]], "relaxed_in": "r²SCAN+rVV10", "starting_structure": "a calculated one from the Alexandria database"}, "ground_state": {"method": "r²SCAN+rVV10", "program": "dft", "energy_above_hull_meV_per_atom": 55, "magnetic_order": "none"}, "notes_on_the_results": {"notes": ["The second strongest line, at 133 cm⁻¹, is 85% as strong as the strongest, so a small error could make them change places.", "The Born charges, as means over directions and each element's atoms, are 4.00 for Y, 4.57 for Sn and −3.14 for Te. A line's dipole needn't follow from the mean Born charges, since their principal values run from 2.82 to 6.27 for Sn and from −4.33 to −1.52 for Te."]}, "run_times": {"this_property": ["r²SCAN+rVV10 finite-difference Γ-point phonons with their ground state (7 atoms, 96 k-points): 80 s on 16 vCPUs (Intel Xeon).", "r²SCAN DFPT permittivity and Born charges with their ground state (7 atoms, 96 k-points, further k-points of its own for the field's response): 28 s on 16 vCPUs (AMD EPYC).", "Together these used 29 vCPU-minutes."]}}